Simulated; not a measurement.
{"film": "amorphous InGaZnO₄ (cooled at 3 K/ps)", "defect": "one H in an oxygen vacancy", "method": "Plane-wave PAW DFT in VASP 6.6.1, with the potentials In_d, Ga_d_GW, Zn, O and H, at 450 eV, in a periodic amorphous cell of about 72 metal atoms, made self-consistent at the one k-point (¼, ¼, ¼). Each run begins with a rough one in PBEsol, which in a charged cell gives a BRMIX warning, as it starts from neutral atoms. Every run is a single point at a structure that r²SCAN relaxed in our DFT code, in a cell that a learned potential had quenched. A defect's structure is a minimum from a search about one site. It needn't be the lowest there, nor its charge the stable one. The cell has one defect for about 100 O, and a uniform background cancels any charge. Its O are matched to the perfect film's by the least movement, which also names any vacant site, and a distance from the defect is from the nearest of that site and its H. r²SCAN and LAK are meta-GGAs, and HSE06 is a screened hybrid. A shift is a core electron's binding energy, as XPS sees it, less its element's mean in the perfect cell. An initial-state shift has no hole, and is that of the depth of r²SCAN's 1s level, for the metals too. A shift with the hole comes from the cost in total energy of taking an electron from one atom's O 1s, In 3d, Ga 2p or Zn 2p shell and out of the cell, while the valence electrons relax, without spin, and the atoms and the other core electrons are held. That cost less the 1s level's depth is set against its mean over eight O, or two atoms of that metal, drawn at random from the perfect cell, and the difference is added to the initial-state shift. A defect's cell is aligned with the perfect one on the levels of the half of the atoms that lie furthest from the defect. The atoms described are any hydroxyl's O, the nearest metal to any H on metal and, where electrons are trapped, the nearby metal or pair of metals whose spheres gain most s electrons in r²SCAN. Beside an H, those must also match the metals that hold the electrons in our DFT code. If that leaves no O or no metal, the most changed one is added, which is that within 4 Å whose 1s level the defect moves most, up or down. In, Ga and Zn count as bonded to O within 2.65, 2.35 and 2.5 Å, and to H within 2.45, 2.2 and 2.25, and H to O within 1.3.", "film's_making": "The film is modelled by 8 cubic, periodic and stoichiometric cells of 168 atoms, with no surface and no hydrogen of their own. A learned potential cooled each from a melt, at 3 K/ps from 1,900 to 700 K, at no pressure. r²SCAN relaxed the cells to zero pressure, though a cube keeps a shear stress of about 1 GPa, and aged them: it put a vacancy (neutral, and +2) or a proton at each O, or a hydride beside each metal atom, relaxed, undid that and relaxed again, and kept any form that was over 0.04 eV lower with no O–O or metal–metal bond. A wider search can still find lower ones. A sputtered or ALD film isn't made so, and its structure may differ.", "known_errors": "An initial-state shift can have the wrong sign beside a defect: in our first 450 or so defects, r²SCAN's hole added 0.4 to 1.0 eV at a hydroxyl, and took 0.3 to 1.0 eV from a metal with trapped electrons, 0.2 ± 0.1 from a hydride's metal and 0.1 ± 0.2 from an O beside a vacancy. Beside a charged defect that was alone, with no free carriers, the shifts would be roughly 0.2 eV higher for each positive charge and lower for each negative one, which can be 100% of them, and that isn't added. The few drawn atoms leave the zero of the shifts with a hole unsure by about 0.04 eV, or 8% of a shift of 0.5 eV. In five defects' cells, a cutoff of 600 eV or four k-points moved r²SCAN's shifts by at most 0.01 eV, or 2% of their mean size. Between gases, such shifts were within about 5% of those of PySCF with all electrons, though each metal had only two or three gases. No larger cell was tried, and no second code has repeated a film.", "lab_check": "Against hydroxyls' measured O 1s shifts in eight crystalline hydroxides and oxyhydroxides, r²SCAN's were 14% (0.16 eV) off on average, mostly too small, which passes our bar of 25%. LAK's and HSE06's were 12% off. In amorphous InGaZnO₄, ZnGa₂O₄ and ZnAl₂O₄, seven separations of O 1s from a metal's line, less the same in that metal's own oxide, were 92% (0.23 eV) off in r²SCAN, which misses that bar, though the sources themselves scatter by 0.1 to 0.3 eV. The shifts of metal–metal bonds in GaSe and InSe had the right sign and were 33% too small, but are too few for a test. No shift at a vacancy or a hydride was checked.", "series": "XPS shifts: single H atoms in oxygen vacancies in amorphous InGaZnO₄ (cooled at 3 K/ps)", "cell": {"name": "cell 7, site 105", "atoms_with_no_defect": "In24 Ga24 Zn24 O96", "side_Å": 12.9, "film's_density_g/cm³": 5.88}, "charge": "−1", "hydrogen_is": "H on metal", "metals_about_the_vacant_site_in_the_perfect_film": "In2Ga", "atoms_within_4_Å_of_the_defect_or_described_below,_by_their_numbers_in_this_cell,_xyz_in_Å": "the vacant site: -0.76 1.09 -0.18; H 167: 0.00 0.00 0.00; Ga 32: -2.21 0.78 0.13; In 9: 1.16 0.47 -1.22; In 11: -0.58 2.78 0.50; O 137: 1.07 -0.88 1.97; O 73: 0.32 2.46 -1.91; O 129: -2.49 -0.78 -0.86; Zn 67: 1.37 0.97 2.04; O 133: 0.16 -0.78 -2.61; O 95: 1.67 2.19 0.46; O 151: -2.72 0.51 1.91; O 91: -0.97 -2.71 0.93; O 143: -0.17 2.13 2.67; O 120: 2.90 -0.70 -0.93; O 118: -3.87 1.58 -0.62; Zn 55: -0.54 -1.85 2.58; Zn 70: -1.74 -0.78 -2.64; Ga 38: -0.95 2.73 -3.17; O 87: -2.05 1.19 -3.37; Ga 41: -2.56 -2.35 0.11; O 138: -2.38 3.96 1.01; Zn 59: 0.66 -3.68 0.54; O 164: 0.33 4.74 -0.03; Ga 40: -3.87 3.32 0.24; In 7: 1.98 3.59 -1.21; Zn 53: -3.84 1.46 -2.61; O 156: 1.52 -3.46 -1.19; Ga 45: 2.53 -1.77 2.53", "about_this_form": ["A wider search in r²SCAN has since found a lower form at this site and charge.", "In r²SCAN this form's highest filled level lies over the conduction edge or within 0.3 eV of it, so in a larger cell the band may take its electrons.", "Its H is bonded as at charge +1, and metals nearby trap the two further electrons. Except in Ga-rich films with no In, such forms nearly always lie over their site's form at +1 in HSE06, even with the Fermi level at the conduction edge."], "atoms": [{"line": "O 1s of atom 138", "is": "the most changed O within 4 Å", "neighbours_(and_how_many_O_each_metal_has)": "Ga at 1.80 Å (4 O), Zn at 1.91 Å (4 O), In at 2.21 Å (5 O)", "from_the_defect_Å": 3.5, "in_the_perfect_film": "Ga at 1.80 Å (4 O), Zn at 1.97 Å (4 O), In at 2.10 Å (5 O)", "moved_from_there_Å": 0.34, "initial-state_shift_in_r²SCAN_eV": -0.19, "of_which_the_change_from_the_perfect_film_eV": -0.56, "shift_with_the_hole_eV": {"r²SCAN": -0.32, "LAK": -0.31, "HSE06": -0.35}}, {"line": "In 3d of atom 9", "is": "the nearest metal to an H on metal", "neighbours": "O at 2.12, 2.12, 2.27, 2.40 and 2.46 Å; H at 1.75 Å; nearest metal In at 3.23 Å", "from_the_defect_Å": 1.75, "in_the_perfect_film": "O at 2.09, 2.12, 2.16, 2.19, 2.30 and 2.55 Å; nearest metal In at 3.18 Å", "moved_from_there_Å": 0.16, "initial-state_shift_in_r²SCAN_eV": -0.3, "of_which_the_change_from_the_perfect_film_eV": -0.41, "shift_with_the_hole_eV": {"r²SCAN": -0.58, "LAK": -0.57, "HSE06": -0.6}}, {"line": "In 3d of atom 11", "is": "a metal with a share of the trapped electrons", "neighbours": "O at 2.21, 2.23, 2.29, 2.33 and 2.60 Å; nearest metal Ga at 2.60 Å", "from_the_defect_Å": 1.83, "in_the_perfect_film": "O at 2.07, 2.10, 2.15, 2.16 and 2.21 Å; nearest metal Zn at 2.98 Å", "moved_from_there_Å": 0.36, "s_electrons_gained_in_r²SCAN": 0.13, "initial-state_shift_in_r²SCAN_eV": 0.25, "of_which_the_change_from_the_perfect_film_eV": -0.04, "shift_with_the_hole_eV": {"r²SCAN": -0.33, "LAK": -0.3, "HSE06": -0.36}}, {"line": "Ga 2p of atom 32", "is": "a metal with a share of the trapped electrons", "neighbours": "O at 1.87, 1.87 and 1.98 Å; nearest metal In at 2.60 Å", "from_the_defect_Å": 1.51, "in_the_perfect_film": "O at 1.80, 1.82, 1.82 and 1.90 Å; nearest metal Ga at 2.97 Å", "moved_from_there_Å": 0.41, "s_electrons_gained_in_r²SCAN": 0.09, "initial-state_shift_in_r²SCAN_eV": 0.02, "of_which_the_change_from_the_perfect_film_eV": 0.05, "shift_with_the_hole_eV": {"r²SCAN": -0.56, "LAK": -0.59, "HSE06": -0.58}}], "other_atoms_within_4_Å": {"columns": "the atom (and its neighbours), its distance from the defect in Å, its initial-state shift in r²SCAN, and the change in that from the perfect film, in eV", "rows": ["O 137 (GaZn2) 2.41 -0.78 -0.30", "O 73 (In3Ga, was In2Ga) 2.46 0.06 0.16", "O 129 (Ga2Zn) 2.64 0.00 -0.12", "Zn 67 (4 O) 2.64 -0.15 -0.21", "O 133 (In2Zn) 2.73 -0.68 -0.27", "O 95 (In4Zn) 2.74 -0.37 -0.40", "O 151 (In2Ga) 2.92 -0.23 -0.27", "O 91 (GaZn2) 3.03 -0.55 -0.11", "O 143 (In2Zn2) 3.09 0.01 -0.35", "O 120 (In2Ga) 3.13 -0.14 -0.14", "O 118 (InGa2Zn) 3.17 0.55 -0.31", "Zn 55 (4 O) 3.22 0.09 -0.19", "Zn 70 (4 O) 3.24 0.10 -0.14", "Ga 38 (4 O) 3.41 0.28 0.03", "O 87 (Ga2Zn2) 3.44 0.51 -0.08", "Ga 41 (4 O) 3.47 -0.52 -0.01", "Zn 59 (4 O) 3.78 -0.29 0.02", "O 164 (In3Ga) 3.81 0.64 -0.21", "Ga 40 (4 O) 3.85 -0.01 -0.23", "In 7 (6 O) 3.85 -0.05 0.02", "Zn 53 (4 O) 3.94 0.42 -0.04", "O 156 (Ga2Zn) 3.96 0.28 0.05", "Ga 45 (4 O) 4.00 -0.41 -0.08"]}, "initial-state_shifts_in_r²SCAN_of_the_cell's_95_O": {"mean_change_from_the_perfect_film_of_the_14_within_4_Å_eV": -0.21, "greatest_eV": {"here": 0.64, "at_the_same_sites_in_the_perfect_film": 0.86}, "number_over_+0.8_eV": {"here": 0, "at_the_same_sites_in_the_perfect_film": 2}}, "rough_addition_to_the_shifts_beside_the_defect_if_it_were_alone,_with_no_background_or_free_carriers,_as_a_point_charge_in_the_film's_calculated_static_permittivity_eV": -0.2, "mean_seconds_for_one_hole_on_16_vCPUs,_with_the_last_two_starting_from_r²SCAN's_orbitals": {"the start in PBEsol": 274, "r²SCAN": 484, "LAK": 569, "HSE06": 2679}, "run_times": ["r²SCAN ground state, with core levels and field gradients, in VASP, 2 runs (168 atoms): 641 to 1,044 s each on 16 vCPUs (Intel Xeon).", "single points with a core hole in r²SCAN, then LAK, then HSE06, in VASP, 4 runs (168 atoms): 2,596 to 5,263 s each on 16 vCPUs (Intel Xeon).", "LAK ground state, with core levels and field gradients, in VASP (168 atoms): 986 s on 16 vCPUs (AMD EPYC).", "HSE06 ground state, with core levels and field gradients, in VASP (168 atoms): 3,756 s on 16 vCPUs (AMD EPYC)."]}